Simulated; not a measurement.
{"material": "amorphous SiO₂/largely crystalline HfO₂ with an oxide layer of 75% Ba and 25% Ag", "family": "dipole layers between amorphous silica and largely crystalline hafnia", "design": {"dopant": "Ba", "codopant": "Ag", "share": 25}, "added_cations_1e14_per_cm2": {"Ag": 1.81, "Ba": 5.44}, "method": "Learned potentials made this structure. NEP89 quenched the two films, and PET-MAD relaxed them, and then, with every mass set to 25 u, melted the middle of the stack at 5000 K, held it at 3200 K for 4.5 ps, cooled it to 1400 K in 9 ps and then to 100 K, and relaxed it. r²SCAN at 500 eV (PAW, Γ point, dipole correction) then relaxed it for up to 12 steps, towards 0.12 eV/Å. Atoms tagged 0 stayed where the potentials put them, and those tagged 2 moved as one body. The undoped stacks' and crystalline oxides' values were calculated beforehand in the DFT code, with the same PAW files. A threshold shift is the vacuum step of a blank, which is the same stack with a layer of HfO₂, less this stack's.", "check_against_measurements": "This method missed its check: for six elements, differences between mean shifts were 0.32 V off, where 0.25 was allowed and predicting no change gives 0.44. That supports a large change's direction, and not its size. The other quantities are unchecked. No measured shift was compared for Ag. No measured shift was compared for Ba.", "limits": "There is no silicon channel, gate metal or fixed charge, and the layer was put at the interface by hand. The potentials have no explicit long-range electrostatics. PET-MAD's energies favour large dipoles more than r²SCAN's do, so it probably exaggerates differences between layers. The slab's free faces can set its gap. The melt's height is fixed by an assumed volume for each oxide, which the added thickness mostly repeats.", "note": "This is one small glass. Its step scatters from glass to glass by 0.6 to 1.2 V, depending on the layer, so only the mean of many is a prediction. A state's shares are as the DFT code divides it among the atoms, and another division would give other shares.", "zero_of_the_shifts": "The blank only adds HfO₂ to HfO₂, which should shift nothing, yet its vacuum step lies 0.26 ± 0.05 V from that of the stack with no layer, for an unknown cause. So the zero of these shifts is unsure by about that much, and those from the blank were mostly more negative than the measured ones.", "threshold_shift_of_all_cells_V": {"mean": -1.365, "standard_error": 0.095, "cells": 126, "mean_from_the_stack_with_no_layer": -1.102}, "r2SCAN": {"vacuum_step_hafnia_less_silica_eV": 0.574, "slab_gap_eV": 2.359, "highest_filled_state_shares": {"O": 0.55, "Si": 0.0, "Hf": 0.05, "Ba": 0.01, "Ag": 0.4}, "lowest_empty_state_shares": {"O": 0.62, "Si": 0.14, "Hf": 0.03, "Ba": 0.1, "Ag": 0.11}, "threshold_shift_V": -1.458, "largest_force_left_eV_per_angstrom": 0.359, "dopants": {"Ag": {"effective_coordination_number": 2.39, "oxygen_bond_angstrom": 2.121, "share_of_its_oxygens_on_Si": 0.17, "share_of_its_oxygens_on_Hf": 0.83}, "Ba": {"effective_coordination_number": 4.77, "oxygen_bond_angstrom": 2.675, "share_of_its_oxygens_on_Si": 0.04, "share_of_its_oxygens_on_Hf": 0.96}}, "Si_O_Si_bridges": 47, "oxygens_on_one_Si": 2, "O_O_bonds": 0}, "structure_from_the_learned_potentials": {"cell_angstrom": [10.5, 10.5, 30.0], "elements": "O Si O O O O Si O O O Si O O Si O O Si Si Si O O Si O O O Si Si O Si O O O Si O O Si Si O O Si O Si O Si O O O O Si Si O O Si O O Si O O Si O O O O O O O Si O O O Si O O O Hf O O O O O Hf O O Hf O O Hf O O O Hf O O O Hf O O O Hf O Hf O O O O O O O O O O O Hf O O Hf Hf Hf O O Hf O O Hf Hf Hf Hf Hf Hf Hf O O O Hf Hf Hf O O O O O O Hf O O O O O Ba Ag Ba Ba Ba O Ag O Ba O Ba", "tags": "010010001011001101110100101100110100100110001000000100100001011101101111112212221112112212212112212111222112122222112122222121222111111121111212111111111111111", "positions_angstrom": [[7.891, 5.193, 6.616], [9.306, 1.92, 10.825], [6.822, 0.282, 8.346], [1.609, 0.13, 8.296], [1.927, 1.56, 10.564], [0.536, 1.276, 6.175], [8.693, 3.921, 7.28], [8.406, 7.182, 8.317], [3.571, 8.938, 12.235], [0.491, 7.145, 8.209], [8.844, 4.763, 10.354], [7.811, 1.768, 10.165], [2.058, 3.404, 5.666], [9.74, 7.282, 9.256], [9.857, 6.008, 10.263], [7.075, 9.015, 10.268], [4.563, 2.6, 8.554], [2.427, 7.894, 11.741], [3.386, 5.061, 11.75], [7.348, 5.23, 10.859], [5.439, 8.671, 8.049], [9.903, 8.17, 11.916], [3.94, 5.146, 5.527], [1.858, 6.798, 5.936], [3.126, 5.194, 10.165], [4.308, 0.776, 6.226], [6.063, 6.117, 11.226], [9.516, 6.824, 12.684], [6.03, 9.64, 9.199], [7.02, 7.79, 6.143], [5.981, 9.969, 12.512], [3.923, 1.108, 12.211], [7.302, 1.797, 8.612], [9.781, 8.487, 10.309], [4.41, 7.724, 5.781], [0.564, 7.515, 6.613], [7.088, 8.902, 11.873], [9.622, 7.086, 5.985], [4.414, 2.258, 5.477], [3.181, 2.23, 11.289], [0.992, 8.474, 12.187], [1.221, 1.483, 9.098], [6.127, 2.892, 8.652], [3.434, 6.524, 6.263], [7.059, 5.642, 14.519], [3.928, 3.719, 7.6], [5.436, 10.142, 5.868], [4.317, 1.161, 7.818], [8.194, 6.815, 6.737], [3.628, 3.622, 6.011], [8.135, 2.38, 7.328], [5.006, 5.19, 12.11], [0.884, 2.815, 6.595], [3.536, 6.479, 7.873], [10.167, 1.562, 9.483], [1.424, 10.497, 6.674], [8.848, 4.271, 8.841], [2.868, 0.084, 5.938], [5.616, 8.594, 6.432], [9.348, 3.537, 11.272], [0.703, 9.109, 6.356], [6.538, 7.376, 12.182], [2.914, 3.573, 12.201], [4.801, 10.146, 10.166], [10.112, 3.799, 6.507], [4.145, 2.673, 10.097], [3.636, 6.566, 9.444], [1.507, 2.741, 8.111], [5.191, 6.708, 9.992], [8.578, 9.074, 12.487], [4.5, 10.167, 11.755], [2.7, 7.716, 10.142], [1.236, 6.554, 18.745], [6.483, 3.831, 17.341], [10.125, 0.652, 22.993], [8.377, 10.036, 22.707], [3.15, 0.757, 20.885], [6.625, 9.714, 24.518], [8.376, 7.313, 22.514], [8.373, 2.063, 22.507], [0.781, 6.966, 16.715], [6.124, 10.193, 16.927], [3.318, 3.24, 20.242], [4.874, 8.567, 24.096], [10.123, 6.103, 20.917], [7.032, 8.597, 14.786], [1.374, 8.569, 24.099], [1.373, 4.79, 22.709], [5.466, 1.722, 15.299], [4.874, 10.037, 22.704], [8.374, 3.314, 24.093], [6.362, 3.326, 20.198], [8.375, 4.788, 22.707], [2.513, 6.445, 16.045], [6.821, 4.884, 19.02], [3.126, 2.022, 24.463], [3.129, 7.273, 24.471], [10.073, 1.288, 20.768], [6.624, 5.902, 22.998], [6.624, 8.481, 19.939], [8.254, 7.111, 14.273], [1.552, 1.278, 18.477], [4.872, 4.789, 22.708], [6.621, 7.274, 24.466], [6.623, 2.022, 24.461], [6.611, 0.85, 20.907], [9.546, 7.325, 15.663], [4.87, 7.314, 22.511], [10.455, 5.068, 17.109], [4.872, 2.063, 22.507], [10.121, 2.02, 24.466], [1.374, 10.038, 22.706], [3.124, 0.652, 22.992], [1.371, 7.316, 22.517], [8.335, 6.398, 18.784], [8.158, 2.025, 20.319], [8.376, 8.566, 24.097], [5.8, 10.235, 15.022], [3.123, 9.715, 24.519], [1.371, 2.065, 22.509], [4.873, 3.314, 24.093], [10.126, 9.713, 24.522], [10.122, 7.271, 24.475], [1.582, 7.562, 20.41], [10.124, 5.904, 23.001], [10.131, 5.173, 19.108], [1.372, 3.316, 24.095], [6.626, 0.651, 22.991], [3.123, 5.904, 23.0], [8.289, 7.538, 20.478], [3.097, 6.231, 20.9], [8.672, 3.786, 19.318], [4.862, 1.611, 18.391], [6.47, 1.795, 17.179], [4.913, 7.356, 20.31], [4.814, 1.934, 20.366], [6.623, 4.462, 24.521], [10.057, 8.516, 20.184], [8.043, 1.258, 18.456], [0.881, 3.712, 19.41], [3.265, 8.503, 19.785], [10.124, 4.461, 24.523], [1.61, 2.097, 20.326], [3.122, 4.462, 24.523], [9.696, 1.028, 12.05], [5.16, 6.116, 18.757], [2.738, 6.408, 12.45], [6.693, 6.069, 20.902], [3.146, 4.613, 18.159], [0.414, 10.114, 19.145], [6.802, 3.332, 13.926], [3.305, 10.025, 17.612], [10.115, 2.443, 17.132], [0.767, 8.872, 17.232], [8.978, 1.089, 13.941], [4.14, 9.357, 15.09], [4.593, 6.913, 14.859], [8.116, 1.516, 15.729], [8.352, 9.122, 17.395]]}, "structure_after_r2SCAN": {"cell_angstrom": [10.5, 10.5, 30.0], "elements": "O Si O O O O Si O O O Si O O Si O O Si Si Si O O Si O O O Si Si O Si O O O Si O O Si Si O O Si O Si O Si O O O O Si Si O O Si O O Si O O Si O O O O O O O Si O O O Si O O O Hf O O O O O Hf O O Hf O O Hf O O O Hf O O O Hf O O O Hf O Hf O O O O O O O O O O O Hf O O Hf Hf Hf O O Hf O O Hf Hf Hf Hf Hf Hf Hf O O O Hf Hf Hf O O O O O O Hf O O O O O Ba Ag Ba Ba Ba O Ag O Ba O Ba", "tags": "010010001011001101110100101100110100100110001000000100100001011101101111112212221112112212212112212111222112122222112122222121222111111121111212111111111111111", "positions_angstrom": [[7.891, 5.193, 6.616], [9.298, 1.93, 10.886], [6.822, 0.282, 8.346], [1.609, 0.13, 8.296], [1.978, 1.541, 10.54], [0.536, 1.276, 6.175], [8.693, 3.921, 7.28], [8.406, 7.182, 8.317], [3.652, 8.935, 12.292], [0.491, 7.145, 8.209], [8.845, 4.753, 10.359], [7.835, 1.787, 10.148], [2.058, 3.404, 5.666], [9.74, 7.282, 9.256], [9.833, 6.021, 10.272], [7.095, 8.981, 10.22], [4.563, 2.6, 8.554], [2.494, 7.934, 11.744], [3.373, 5.066, 11.731], [7.353, 5.205, 10.832], [5.439, 8.671, 8.049], [9.983, 8.25, 11.898], [3.94, 5.146, 5.527], [1.858, 6.798, 5.936], [3.11, 5.21, 10.145], [4.308, 0.776, 6.226], [6.083, 6.09, 11.225], [9.716, 6.903, 12.718], [6.03, 9.64, 9.199], [7.02, 7.79, 6.143], [6.077, 9.915, 12.533], [3.968, 1.104, 12.222], [7.302, 1.797, 8.612], [9.862, 8.499, 10.274], [4.41, 7.724, 5.781], [0.564, 7.515, 6.613], [7.146, 8.866, 11.831], [9.622, 7.086, 5.985], [4.414, 2.258, 5.477], [3.215, 2.216, 11.298], [1.076, 8.59, 12.138], [1.221, 1.483, 9.098], [6.127, 2.892, 8.652], [3.434, 6.524, 6.263], [7.184, 5.601, 14.507], [3.928, 3.719, 7.6], [5.436, 10.142, 5.868], [4.317, 1.161, 7.818], [8.194, 6.815, 6.737], [3.628, 3.622, 6.011], [8.135, 2.38, 7.328], [4.98, 5.218, 12.081], [0.884, 2.815, 6.595], [3.536, 6.479, 7.873], [10.188, 1.539, 9.553], [1.424, 10.497, 6.674], [8.848, 4.271, 8.841], [2.868, 0.084, 5.938], [5.616, 8.594, 6.432], [9.418, 3.553, 11.254], [0.703, 9.109, 6.356], [6.58, 7.353, 12.146], [2.893, 3.576, 12.175], [4.843, 10.144, 10.208], [10.112, 3.799, 6.507], [4.16, 2.68, 10.094], [3.674, 6.57, 9.447], [1.507, 2.741, 8.111], [5.238, 6.665, 9.95], [8.636, 9.116, 12.37], [4.599, 10.166, 11.822], [2.786, 7.757, 10.146], [1.759, 5.885, 19.132], [7.179, 3.173, 17.878], [10.726, -0.04, 23.508], [8.978, 9.344, 23.221], [3.744, 0.064, 21.39], [7.226, 9.022, 25.033], [8.977, 6.62, 23.029], [8.974, 1.37, 23.021], [1.16, 6.206, 17.048], [6.631, 9.596, 17.3], [3.898, 2.547, 20.74], [5.475, 7.874, 24.61], [10.787, 5.384, 21.401], [7.818, 8.501, 15.005], [1.975, 7.876, 24.614], [1.974, 4.098, 23.223], [6.166, 1.334, 15.861], [5.475, 9.345, 23.218], [8.975, 2.621, 24.607], [6.93, 2.63, 20.706], [8.976, 4.095, 23.221], [2.906, 5.843, 16.314], [7.435, 4.226, 19.62], [3.727, 1.329, 24.977], [3.73, 6.58, 24.986], [10.668, 0.639, 21.277], [7.226, 5.209, 23.512], [7.206, 7.792, 20.48], [8.655, 6.846, 14.44], [2.181, 0.51, 18.988], [5.473, 4.097, 23.222], [7.222, 6.581, 24.981], [7.224, 1.329, 24.975], [7.205, 0.167, 21.417], [9.911, 6.416, 15.845], [5.472, 6.622, 23.026], [10.873, 4.316, 17.545], [5.473, 1.371, 23.021], [10.722, 1.328, 24.98], [1.975, 9.346, 23.22], [3.725, -0.04, 23.506], [1.972, 6.624, 23.031], [8.944, 5.722, 19.302], [8.763, 1.335, 20.864], [8.977, 7.874, 24.612], [6.38, 9.902, 15.404], [3.724, 9.022, 25.034], [1.972, 1.373, 23.024], [5.474, 2.621, 24.607], [10.727, 9.02, 25.037], [10.723, 6.578, 24.989], [2.128, 6.802, 20.897], [10.725, 5.211, 23.515], [10.715, 4.462, 19.584], [1.974, 2.624, 24.609], [7.227, -0.042, 23.506], [3.724, 5.212, 23.514], [8.886, 6.872, 20.989], [3.68, 5.516, 21.385], [9.258, 3.106, 19.916], [5.426, 0.891, 18.92], [7.044, 1.109, 17.796], [5.494, 6.678, 20.841], [5.396, 1.246, 20.911], [7.224, 3.77, 25.035], [10.668, 7.816, 20.737], [8.642, 0.555, 18.969], [1.477, 2.981, 19.81], [3.84, 7.751, 20.236], [10.725, 3.769, 25.037], [2.202, 1.391, 20.828], [3.723, 3.77, 25.037], [9.604, 1.1, 12.171], [5.776, 5.425, 19.304], [2.719, 6.422, 12.429], [7.314, 5.378, 21.423], [3.716, 4.026, 18.729], [1.03, 9.366, 19.675], [7.798, 3.312, 15.386], [3.891, 9.293, 18.092], [10.782, 1.65, 17.646], [1.005, 8.104, 17.506], [9.214, 0.752, 14.185], [4.709, 9.003, 15.343], [4.689, 6.605, 14.797], [8.782, 0.801, 16.223], [8.947, 8.497, 17.723]]}, "run_times": ["melt and quench of 2 cells with the learned potential PET-MAD, 64 runs (159 atoms): 2,078 to 5,082 s each on 4 vCPUs (AMD EPYC, Intel Xeon).", "r²SCAN relaxation, 126 runs (159 atoms): 127 to 819 s each on 16 vCPUs (AMD EPYC, Intel Xeon).", "HSE06 single point, 4 runs (159 atoms): 568 to 1,014 s each on 16 vCPUs (AMD EPYC, Intel Xeon)."]}